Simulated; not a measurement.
{"formula": "Rb3AgNi2F9", "space_group": "C2/m", "property": "Bader charges", "method": {"name": "r²SCAN+U (U = 2.4 eV on Ni), with Bader's analysis of the density", "program": "our DFT code", "known_error": "In our tests on over 100 crystals, our DFT code's and VASP's mean charges of an element differed by 0.01 e in the median, and by about 0.3 e at most, in perchlorates, where our DFT code's match a calculation with all the electrons."}, "notes": ["Sites are numbered by element in the order of the structure's list, and are given only where an element's atoms differ by 0.05 e or more.", "A Bader charge is not an oxidation state: in a salt it's usually smaller, and in an alloy it also counts how the atoms share the space.", "Our own script averages the atoms' charges, and gives any maximum of the density on a bond between two like atoms of a non-metal or metalloid to those atoms.", "The remaining notes are on the crystal's structure and ground state.", "r²SCAN+U can choose the wrong magnetic order, or give one to a crystal that really has none."], "caution": "The crystal's structure or ground state is in some doubt; see the notes after the results.", "structure": {"cell": {"a": 10.329, "b": 5.814, "c": 7.26, "beta": 92.51}, "sites": [["Rb", "2a", 0, 0, 0], ["Rb", "4i", 0.3293, 0, 0.6663], ["Ag", "2c", 0, 0, 0.5], ["Ni", "4i", 0.3367, 0, 0.1552], ["F", "2b", 0, 0.5, 0], ["F", "4e", 0.25, 0.25, 0], ["F", "4i", 0.1894, 0, 0.3143], ["F", "8j", 0.0793, 0.259, 0.6806]], "relaxed_in": "r²SCAN+U (U = 2.4 eV on Ni)", "starting_structure": "a calculated one from the Alexandria database"}, "values": {"mean_charges_e": {"Rb": 0.91, "Ag": 1.21, "Ni": 1.51, "F": -0.77}, "charges_of_unlike_sites_e": {"F1": -0.8, "F2": -0.8, "F3": -0.8, "F4": -0.74}, "mean_basin_volumes_Å3": {"Rb": 22.3, "Ag": 14.6, "Ni": 8.6, "F": 13.2}}, "ground_state": {"method": "r²SCAN+U", "program": "our DFT code", "energy_above_hull_meV_per_atom": 8, "magnetic_order": "antiferromagnetic"}, "notes_on_the_results": {"notes": ["The remaining notes are on the crystal's structure and ground state.", "The crystal's relaxation began in space group P-3m1 with 15 atoms in the primitive cell, and didn't keep that symmetry.", "The pattern of the opposed spins is in doubt, since the order that was lowest in rougher runs seems to lack a change of structure by which the ground state gained.", "Against the structure on which the magnetic orders were first compared, the lowest one's relaxation strains the crystal by up to 3.1% and shifts atoms by up to 0.13 Å.", "The crystal has moments on Ag, which has no U, and in our tests on such compounds the gap in r²SCAN+U was typically a third of HSE06's."]}, "run_times": {"this_property": ["Our DFT code, r²SCAN+U single point with Bader charges (30 atoms, 288 k-points, spin-polarised): 3.9 min on 16 vCPUs (Intel Xeon)."]}}